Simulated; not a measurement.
{"formula": "ZnInGaO4", "space_group": "R3m", "property": "point defect", "of": {"defect": "Hf on In's site"}, "method": {"name": "HSE06 supercell at one k-point, with the atoms relaxed from where r²SCAN left them after a search in PBEsol, and corrected for its size, with r²SCAN's changes of energy in a larger supercell of 175 atoms", "program": "VASP 6.6.1, with our DFT code for the band gap and the permittivities, and pydefect 0.10.1 for the correction", "known_error": "Twenty donors' levels were 0.13 eV from measured ones on average, but the eight deeper than 0.1 eV were 0.3 off and the worst 1.2; those tests had no larger supercell and no relaxation in the hybrid. This method failed a later check on impurities of many sorts, though it would have passed without the cases in Ge. It missed 11 of 52 measured levels, and we allowed at most a fifth. With each missed one put at a band edge, it was off by 17% of the gap on average, and a guess of mid-gap by 24%. That leaves out 54 more, which it hadn't settled or hadn't been run for. Of the 33 in hosts other than Ge it missed 2, and was off by 9%, against that guess's 24%."}, "notes": ["Charges from +1 to −1 were calculated, in a supercell of 63 atoms whose images lie 9.9 Å apart. There, at one mean-value k-point, away from Γ, VASP relaxed ten defect structures with PBEsol, and then, with r²SCAN, the best at each charge that the defect held. A relaxation stops, often at its first step in the second functional, once it is predicted to gain under 4 meV more in the first or 8 meV in the second, and that gain is counted. One that runs out of steps may have up to 50 meV left. The size correction (after Kumagai and Oba) uses a static permittivity of 9.4 to 13.0 by axis.", "Where Hf has a partly filled d or f shell, its levels are less sure, since its starting structures and spins are r²SCAN's, and a hybrid too can misplace such a shell.", "A DX centre isn't ruled out, since the search has missed that deep state of charge −1 in other such donors. Only the nearest neighbours are listed, so longer bonds may be left out.", "The remaining notes are on the crystal's structure and ground state.", "The gap of an oxide of Zn, Cd, In or tetravalent Sn in r²SCAN is often half the real one."], "caution": "Some of these results are doubtful; see the notes after them.", "values": {"host_band_gap_eV": 3.03, "stable_charges": [1, 0], "further_charges_may_be_stable": true, "transition_levels": [{"charges": "+1/0", "above_valence_band_eV": 3.0, "below_conduction_band_eV": 0.03, "kind": "shallow donor"}]}, "structure": {"cell": {"a": 3.311, "c": 25.764}, "sites": [["Zn", "3a", 0, 0, 0], ["In", "3a", 0, 0, 0.2157], ["Ga", "3a", 0, 0, 0.4316], ["O", "3a", 0, 0, 0.0977], ["O", "3a", 0, 0, 0.3553], ["O", "3a", 0, 0, 0.5074], ["O", "3a", 0, 0, 0.9235]], "relaxed_in": "r²SCAN", "starting_structure": "a calculated one from the Materials Project"}, "ground_state": {"method": "r²SCAN", "program": "our DFT code", "energy_above_hull_meV_per_atom": 22, "magnetic_order": "none"}, "notes_on_the_results": {"notes": ["VASP then relaxed the perfect cell and two of the defect's structures in HSE06, on the same lattice. The perfect cell's atoms moved by up to 0.02 Å, which gained 0.02 eV, and the defect's structures were given the same moves beforehand. The valence-band top is the perfect cell's highest level, moved by r²SCAN's step from its k-point to the true top. The gap of 3.03 eV is HSE06's by our DFT code on r²SCAN's structure, plus the 0.02 eV by which relaxing widened it at the cell's k-point.", "With r²SCAN, VASP also relaxed the states that are stable or nearly so in a larger supercell, of 175 atoms whose images lie 12.8 Å apart, and corrected them likewise. That changed their energies by −0.01 eV at +1. HSE06 wasn't run in that cell, and its energies at those charges are given the same changes.", "As the Fermi level rises through the gap, the defect's charge goes from +1 to 0. (+1/0) is shallow: no deeper state of its electron was found, and a hydrogen-like model with a calculated band mass of 0.23 free-electron masses binds it by roughly 0.029 eV. No negative state was found to be stable in the gap.", "Counting from the valence-band top, the study from r²SCAN's energies, in HSE06's gap of 3.01 eV on r²SCAN's structure, has (+1/0) shallow, about 0.029 eV from the conduction-band bottom by a hydrogen-like model.", "At a charge of +1, it has 6 O at 2.10 Å, where In had 6 O at 2.18 Å.", "In HSE06 some of the charge is in a band at a charge of 0, so that state is left out.", "The defect's own relaxation in HSE06 gained 0.01 eV at +1.", "These further numbers aren't settled. A state at a charge of 0 isn't counted, since some of the charge is in a band. If it is counted, then by HSE06's own states, at +1 and 0, (+1/0) lies 0.65 eV inside the conduction band. The energy of so spread an electron depends on the cell. At its one k-point, the perfect crystal's lowest empty level lies 0.98 eV above the conduction-band bottom, and the electron gains up to 0.18 eV by exchange with itself.", "A shallow level's depth isn't the hybrid's own, since the model takes its mass and permittivity from the study in r²SCAN. HSE06 often makes so wide a gap too narrow, by a few tenths of an eV or, in the widest, by over 2 eV, so levels may lie further from one edge or both than is given, and one just inside the true gap may be missed."]}, "run_times": {"this_property": ["Our DFT code, r²SCAN single point (7 atoms, 121 k-points): 4 s on 4 vCPUs (AMD EPYC).", "Our DFT code, HSE06 single point with band energies (7 atoms, 121 k-points, bands at 3 k-points): 31 s on 16 vCPUs (AMD EPYC).", "Our DFT code, r²SCAN single point with band energies (7 atoms, 432 k-points, bands at 4 k-points): 5 s on 4 vCPUs (AMD EPYC).", "Our DFT code, r²SCAN DFPT Γ-point phonons, permittivity and Born charges with their ground state (7 atoms, 256 k-points, 256-point k-mesh for the density and further k-points of its own for the field's response): 15 s on 16 vCPUs (AMD EPYC).", "pydefect, finite-size charge corrections, 11 runs: 3 to 4 s each on 4 vCPUs (AMD EPYC), summing to 34 s.", "Its runs, timed or not, include those on the perfect crystal, and the semilocal search for the defect's structures."]}}